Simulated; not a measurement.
{"fragment": "NHNH", "formula": "H2N2", "face": "Mo(110)", "about": "Part of a network of reactions for the thermal atomic layer deposition of Mo on itself. The slab was cut from the crystal at rev-vdW-DF2's lattice (a = 3.149 Å), and is 6.7 Å thick, with its lowest 50% of atoms held. In rev-vdW-DF2's tests of this slab with Cl, CO and an adatom, a finer k-mesh than the energies' moved an energy of adsorption by up to 0.03 eV (1.5%), a wider cell (where the site was the same) by 0.02 eV (0.8%), and more held layers by 0.02 eV (0.9%), where the percentages are of those energies' mean size. ", "method": "Plane-wave PAW DFT. rev-vdW-DF2 made the structures and vibrations, from starts that learned potentials proposed, and r²SCAN+rVV10, optB88-vdW and RPBE are single points on those structures. optB88-vdW is close kin to rev-vdW-DF2, so their agreement shows little, and RPBE has no dispersion, so it binds large fragments too weakly. A star marks what is adsorbed. Each fragment is alone in its cell on a clean face, where a film that grows is crowded and rough. Energies are electronic, with no zero-point energy unless they say so. The slab is Mo64, with its lowest 32 atoms held, in a cell of 1.12 nm² by 22.5 Å, with a dipole correction. Its k-mesh is 2×2 shifted for structures and 3×3 for energies, which are extrapolated from a Gaussian smearing of 0.2 eV. Each energy had a search for lower electronic states. rev-vdW-DF2's also tested for a magnet, and the other methods have spin only where it found one. Free molecules and solids were relaxed in rev-vdW-DF2 too, in cells and meshes of their own, and each method has one cutoff for them and the slab. Atoms count as bonded within 1.22 times the sum of their covalent radii plus 0.1 Å, and hollows of different stacking aren't told apart. Wavenumbers are with the slab held still, so by the reduced mass the stretch of a bond to one of its atoms is too low, by up to about half where that atom is much the lighter.", "search": "The learned potential PET-MAD relaxed 40 starts, which were made by docking it at random sites. It then tried 16 changes to the lowest. Another learned potential relaxed 96 more starts. DFT relaxed 3 of the proposed structures.", "known_errors": ["Against 9 binding energies of H, O and small molecules on Ru, Rh and Ir, derived from measurements, the mean absolute error was 0.33 eV (29% of the mean size) in rev-vdW-DF2, 0.49 (43%) in r²SCAN+rVV10, 0.33 (29%) in optB88-vdW and 0.29 (25%) in RPBE. In rev-vdW-DF2, all of them were too strong. RPBE's error is mostly that of NH₃ and two alkanes, which it binds too weakly or not at all. In rev-vdW-DF2, 7 differences between them of over 0.2 eV (0.61 on average) were 25% off, and 100% had the right sign. So rev-vdW-DF2 missed our pass mark (0.2 eV and 25%, with differences under 50% off and 85% right in sign). Trends between faces are barely tested. No measured case had a halogen, a precursor or a large ligand, or was on Mo or a compound.", "A random 75 early fragments were searched again, about three times as hard and from another seed. In rev-vdW-DF2 that found a state over 0.1 eV lower (3% of a mean formation energy) in 6 of them, by at most 0.8 eV. The larger ones among them had had about 50 to 65 starts on PET-MAD, where later ones have 112."], "adsorption_energy_eV": {"reaction": "NHNH(g) → NHNH*", "rev-vdW-DF2": -3.71, "r²SCAN+rVV10": -4.0, "optB88-vdW": -3.67, "RPBE": -2.76, "range": "1.24 eV, 35% of their mean size (0.33 eV without RPBE)", "signs": "agree"}, "formation_energy_eV": {"reaction": "2 NH3(g) → NHNH* + 2 H2(g)", "rev-vdW-DF2": -0.47, "r²SCAN+rVV10": -0.42, "optB88-vdW": -0.49, "RPBE": 0.49, "range": "0.98 eV, 210% of their mean size (0.07 eV without RPBE)", "signs": "differ, but only by RPBE's"}, "desorption": {"about": "Whole, by detailed balance with an ideal gas, assuming that every collision sticks with no barrier, on 15 sites a nm². It may react sooner. The adsorbate's atoms vibrate harmonically on a rigid slab, with imaginary modes and those under 50 cm⁻¹ raised to that, which understates the entropy of what is loosely bound.", "°C": [200, 300, 400], "rev-vdW-DF2_zero_point_change_on_adsorbing_eV": 0.06, "free_energy_of_adsorption_at_10_Pa_eV": {"rev-vdW-DF2": [-2.41, -2.15, -1.89], "r²SCAN+rVV10": [-2.69, -2.43, -2.17], "optB88-vdW": [-2.36, -2.1, -1.84], "RPBE": [-1.46, -1.2, -0.94]}, "log10_rate_constant_per_s": {"rev-vdW-DF2": [-21.5, -14.7, -10.0], "r²SCAN+rVV10": [-24.5, -17.2, -12.2], "optB88-vdW": [-21.0, -14.3, -9.7], "RPBE": [-11.4, -6.4, -2.9], "range": [13.1, 10.8, 9.3], "range_without_RPBE": [3.5, 2.9, 2.5]}}, "in_rev-vdW-DF2": {"bonded": "N to 2 Mo (×2)", "bonds_to_the_slab_Å": {"N1–Mo(s)": [2.11, 2.22], "N3–Mo(s)": [2.11, 2.22]}, "own_bonds_Å": {"N1–H2": 1.03, "N1–N3": 1.47, "N3–H4": 1.03}, "bader_charge_e": -0.97, "bader_charges_e": {"N1": -0.86, "H2": 0.38, "N3": -0.86, "H4": 0.38}, "work_function_eV": {"clean": 4.84, "with_it": 4.29}, "d_band_centre_of_the_bonded_atoms_when_clean_eV": -0.21, "largest_move_of_a_slab_atom_Å": 0.14, "wavenumbers_cm-1": "174 311 375 474 509 533 615 787 1140 1285 3337 3349", "poses_and_their_eV_above_it_on_the_structures_mesh": [["N to 2 Mo (×2)", 0.0], ["N to 2 Mo (×2)", 0.29]], "structure_Å": "N1 0.00 0.00 1.58; H2 -0.04 0.38 2.54; N3 0.47 -1.39 1.58; H4 0.51 -1.77 2.54; Mo(s) -1.55 0.57 0.10; Mo(s) 1.24 0.69 0.02; Mo(s) -0.77 -2.08 0.02; Mo(s) 2.02 -1.96 0.10"}, "run_times": ["a search for a fragment's poses with the learned potential PET-MAD (68 atoms): 111 s on 16 vCPUs (AMD EPYC).", "relaxations with a learned potential, and not DFT (68 atoms): 5 s on one shared H100.", "rev-vdW-DF2 relaxation of a slab, 4 runs (64 to 68 atoms): 29 to 77 s each on 16 vCPUs (AMD EPYC).", "rev-vdW-DF2 single point on a slab, with a search for lower electronic states, 3 runs (64 to 68 atoms): 19 to 333 s each on 16 vCPUs (AMD EPYC).", "r²SCAN+rVV10 single point on a slab, with a search for lower electronic states, 2 runs (64 to 68 atoms): 123 to 151 s each on 16 vCPUs (AMD EPYC).", "optB88-vdW single point on a slab, with a search for lower electronic states, 2 runs (64 to 68 atoms): 37 to 46 s each on 16 vCPUs (AMD EPYC).", "RPBE single point on a slab, with a search for lower electronic states, 2 runs (64 to 68 atoms): 32 to 38 s each on 16 vCPUs (AMD EPYC).", "rev-vdW-DF2 force constants of an adsorbate by finite differences in the DFT code (68 atoms): 342 s on 16 vCPUs (AMD EPYC)."]}